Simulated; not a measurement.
{"title": "On Co(0001) with an adatom, one Co atom takes 2 Cl and then 1 NH₃", "sort": "ligands on a metal's adatom", "process": "A model of a step in thermal atomic layer etching. Materials and reagents are varied systematically, so this pair needn't be a known or workable etch.", "surface": "Co(0001) with an adatom. The reacting atom is the added Co. It starts with 3 Co as neighbours.", "notation": "Each energy is that of its equation's right side less the left, so it's negative where energy is released. What isn't in square brackets is a gas.", "series": [{"series": "On metals with an adatom, a metal atom takes 2 Cl and then 1 NH₃", "what_changes": "the surface", "here": "Co(0001) with an adatom"}, {"series": "On Co(0001) with an adatom, one Co atom takes 2 Cl and then 1 of a neutral base", "what_changes": "the ligand", "here": "NH₃"}, {"series": "On Co(0001) with an adatom, one Co atom takes 2 Cl and then one NH₃ after another", "what_changes": "their number", "here": 1}], "method": {"slab": "The slab was cut from the crystal at r²SCAN+rVV10's lattice, with 3 atomic layers, of which the lowest is held at the bulk's places. One further atom sits where the crystal would go on. For this record DFT relaxed all but the 25 held atoms of the slab's 76 (Co₇₆), in a periodic cell of 12.32 by 12.32 Å at 60° (1.31 nm²) that is 25 Å high.", "dft": "Plane-wave PAW DFT in our DFT code, with a cutoff of 570 eV (around which the plane waves fade out), a 3×3 mesh of k-points centred on Γ, Gaussian smearing of 0.1 eV and a dipole correction. Each gas is one molecule in a box, at the same cutoff. Structures were converged on r²SCAN+rVV10's own forces, to 0.03 eV/Å unless a doubt says otherwise, by our optimiser, in which a learned potential only chooses the next point. Each energy is then a single point with a search for lower electronic states, magnetic ones included. That search keeps the metal's magnetic order.", "search": "Each changed surface was searched with the potential PET-MAD-S 1.6, learned from r²SCAN without spin, with D3(BJ) added, in 144 relaxations from random starts, short hot dynamics and ligands placed anew. The lowest forms were then annealed and ranked again by a second learned potential, for further starts. Only forms in which every ligand is whole and bonded to the reacting atom, and no other metal atom has moved by over 1.6 Å, were counted. Each ligand also had to be no more than 0.3 Å further from the adatom than from the terrace. Molecules' shapes and spins were searched with the learned potential OrbMol-v2. DFT relaxed the lowest one or few of each, and its own lowest is given. A lower form may exist.", "crystal": "The bulk crystal is Co in the space group P6_3/mmc, relaxed in r²SCAN+rVV10, with a 22×22×12 mesh of k-points."}, "known_errors": ["This sort of step hasn't been checked against measurements on surfaces.", "A search with twice the effort and another seed led DFT to a form of one of the changed surfaces over 0.1 eV lower in 11 of 46 repeated cases (by up to 1.33 eV). Those repeats were made without any deeper search. On halides, slabs with 1.5 to 2.1 times the atoms changed 12 cases' energies by 0.076 eV on average (2.1% of their mean size), and by at most 0.22. VASP, on the same structures and where it found the same total moments, changed 26 cases' energies by 0.035 eV on average (1.3% of their mean size), and by at most 0.18. A finer k-mesh changed 24 cases' energies by 0.007 eV on average (0.2% of their mean size), and by at most 0.08.", "Molecules and crystals passed our check of the changes between like cases, against measured or tabulated enthalpies, which include the vibrations that these energies lack. r²SCAN+rVV10's mean errors, with their shares of the enthalpies' mean size, were 0.17 eV (5%) for 19 sublimations of halides, 0.10 eV (9%) for 13 gaseous dimers and adducts, 0.31 eV (33%) for 9 gas reactions that each exchange two to four F for Cl (half of it from InF₃ alone) and 0.33 eV (35%) for 4 reactions that form gaseous acetylacetonates. In the first two groups its values mostly lie above the enthalpies. On r²SCAN+rVV10's structures the four shares were 4, 8, 50 and 52% in HSE06-D3(BJ); 11, 10, 39 and 46% in rev-vdW-DF2; 43, 42, 41 and 53% in RPBE; 4, 5, 35 and 24% in ωB97M-V.", "Energies are electronic ones, extrapolated to no smearing, with no zero-point, thermal or entropy terms and no spin–orbit coupling. They hold for this slab and coverage, and the slab's size wasn't varied for this case.", "These are differences between minima. No barrier was calculated, nor any decomposition of the ligands, and each gas is the one written molecule, though some would condense or form larger ones."], "values": [{"quantity": "energy to take up the last ligand", "definition": "[the surface with 2 Cl on its Co atom] + NH₃ → [the surface with 2 Cl and 1 NH₃ on its Co atom]", "eV": {"r²SCAN+rVV10": -1.27, "rev-vdW-DF2": -0.97, "RPBE": -0.54}}, {"quantity": "energy for the atom to leave with its ligands", "definition": "[the surface with 2 Cl and 1 NH₃ on its Co atom] → [the surface without its Co atom] + CoCl₂(NH₃)", "eV": {"r²SCAN+rVV10": 3.38, "rev-vdW-DF2": 3.0, "RPBE": 1.43}, "agreement": "The 2 methods with dispersion agree on the sign, and span 0.38 eV, or 11% of r²SCAN+rVV10's value. RPBE, without dispersion, has the same sign as r²SCAN+rVV10."}, {"quantity": "energy of the whole removal from this site", "definition": "[the starting surface] + 2 HCl + NH₃ → [the surface without its Co atom] + CoCl₂(NH₃) + H₂", "eV": {"r²SCAN+rVV10": -1.18, "rev-vdW-DF2": -0.72, "RPBE": -0.84}, "agreement": "The 2 methods with dispersion agree on the sign, and span 0.46 eV, or 39% of r²SCAN+rVV10's value. RPBE, without dispersion, has the same sign as r²SCAN+rVV10."}, {"quantity": "energy of the whole removal from the bulk crystal", "definition": "[one Co atom's share of the bulk crystal] + 2 HCl + NH₃ → CoCl₂(NH₃) + H₂", "eV": {"r²SCAN+rVV10": -0.33, "rev-vdW-DF2": 0.36, "RPBE": 0.01}, "agreement": "The 2 methods with dispersion disagree on the sign, and span 0.69 eV, at least twice the size of r²SCAN+rVV10's value."}], "notes": ["In the search for the surface with 2 Cl and 1 NH₃ on its Co atom, the learned potential met a form 0.47 eV below its own lowest, in which a ligand was no longer bonded to the reacting atom, and which DFT didn't calculate (DFT met a form 0.20 eV lower in which a ligand was no longer bonded to the reacting atom). That form was passed over, so the state may be metastable."], "states": {"about": "All of these are r²SCAN+rVV10's, unless a key names another method. An atom's number is its place in the cell, and a bonded neighbour is any atom within about 1.3 times the sum of the covalent radii. Atoms' moments are Hirshfeld's. Where a molecule has no bound empty level, its LUMO is a state of its box. A d band's centre is taken from 10 eV below the Fermi level to 5 eV above. The dipole is the whole cell's, and is positive where its positive end is on top. Numbers differ from state to state. Positions are those of the reacting atom, its ligands and their bonded neighbours, or of the atoms around a vacancy, with the vacuum along +z.", "each": [{"state": "the starting surface", "formula": "Co₇₆", "bonded_neighbours_Å": {"Co76": "Co69 2.24, Co68 2.25, Co64 2.25"}, "bonds_that_tie_it_to_the_surface_Å": {"Co76": [2.24, 2.25, 2.25]}, "bader_charges_e": {"Co76": 0.11}, "moments_muB": {"cell": 134.24, "Co76": 2.3}, "work_function_eV": 4.73, "d_band_centres_from_the_fermi_level_eV": {"Co76": -2.08}, "cell's_moment_by_method_muB": {"r²SCAN+rVV10": 134.2, "rev-vdW-DF2": 128.9, "RPBE": 128.9}, "dipole_e_Å": 0.25, "positions_Å": "Co64 9.86 4.18 9.93; Co68 8.59 6.41 9.95; Co69 11.16 6.42 9.93; Co76 9.89 5.67 11.62"}, {"state": "the surface with 2 Cl on its Co atom", "formula": "Co₇₆Cl₂", "other_starts_relaxed_by_dft_lie_higher_by_eV": [0.02, 0.03, 0.04, 0.08], "bonded_neighbours_Å": {"Co76": "Cl78 2.27, Cl77 2.28, Co64 2.28, Co69 2.35, Co65 2.63, Co68 2.63"}, "bonds_that_tie_it_to_the_surface_Å": {"Co76": [2.28, 2.35, 2.63, 2.63]}, "ligands'_bonds_to_metal_atoms_Å": ["Cl: Cl77–Co65 2.36, Cl77–Co70 2.52, Cl77–Co76 2.28", "Cl: Cl78–Co63 2.52, Cl78–Co68 2.40, Cl78–Co76 2.27"], "rise_from_its_starting_place_Å": 0.08, "bader_charges_e": {"Co76": 0.52, "Cl77": -0.58, "Cl78": -0.58, "sum over the ligands": -1.16}, "moments_muB": {"cell": 132.45, "Co76": 2.02, "Cl77": 0.07, "Cl78": 0.07}, "work_function_eV": 4.82, "d_band_centres_from_the_fermi_level_eV": {"Co76": -1.93}, "dipole_e_Å": 0.16}, {"state": "the surface with 2 Cl and 1 NH₃ on its Co atom", "formula": "Co₇₆NH₃Cl₂", "other_starts_relaxed_by_dft_lie_higher_by_eV": [0.08], "bonded_neighbours_Å": {"Co76": "N78 2.07, Co69 2.26, Co65 2.38, Co64 2.39, Cl77 2.50, Cl82 2.51"}, "bonds_that_tie_it_to_the_surface_Å": {"Co76": [2.26, 2.38, 2.39]}, "ligands'_bonds_to_metal_atoms_Å": ["Cl: Cl77–Co63 2.46, Cl77–Co64 2.48, Cl77–Co68 2.44, Cl77–Co76 2.50", "NH₃: N78–Co76 2.07", "Cl: Cl82–Co61 2.45, Cl82–Co65 2.49, Cl82–Co70 2.44, Cl82–Co76 2.51"], "rise_from_its_starting_place_Å": 0.14, "bader_charges_e": {"Co76": 0.57, "Cl77": -0.61, "N78": -1.12, "Cl82": -0.61, "sum over the ligands": -1.12}, "moments_muB": {"cell": 133.17, "Co76": 2.12, "Cl77": 0.1, "N78": 0.02, "Cl82": 0.1}, "work_function_eV": 3.96, "d_band_centres_from_the_fermi_level_eV": {"Co76": -1.99}, "cell's_moment_by_method_muB": {"r²SCAN+rVV10": 133.2, "rev-vdW-DF2": 128.9, "RPBE": 129.3}, "dipole_e_Å": 0.79, "positions_Å": "Co61 14.77 4.25 10.02; Co63 7.39 4.26 10.01; Co64 9.86 4.24 10.01; Co65 12.31 4.26 10.00; Co68 8.60 6.42 10.05; Co69 11.09 6.51 9.86; Co70 13.58 6.42 10.06; Co76 11.09 5.29 11.76; Cl77 8.62 4.98 12.02; N78 11.11 6.76 13.22; H79 11.16 6.43 14.18; H80 10.27 7.33 13.13; H81 11.91 7.36 13.06; Cl82 13.57 4.98 12.02"}, {"state": "NH₃", "formula": "NH₃", "bader_charges_e": {"N1": -1.05}}, {"state": "the surface without its Co atom", "formula": "Co₇₅", "moments_muB": {"cell": 129.37}, "work_function_eV": 5.03, "dipole_e_Å": -0.01}, {"state": "CoCl₂(NH₃)", "formula": "CoNH₃Cl₂", "other_starts_relaxed_by_dft_lie_higher_by_eV": [0.0], "bonded_neighbours_Å": {"Co1": "N4 2.05, Cl3 2.11, Cl2 2.14"}, "bader_charges_e": {"Co1": 1.11, "Cl2": -0.63, "Cl3": -0.62, "N4": -1.1}, "moments_muB": {"molecule": 3.0, "Co1": 2.57, "Cl3": 0.19, "Cl2": 0.16}, "homo_lumo_gap_eV": {"r²SCAN+rVV10": 1.81}, "positions_Å": "Co1 7.36 8.68 8.08; Cl2 5.97 8.44 6.48; Cl3 7.71 9.17 10.11; N4 9.09 8.15 7.10; H5 9.92 8.26 7.68; H6 9.20 8.72 6.27; H7 9.04 7.19 6.79"}, {"state": "HCl", "formula": "HCl", "bonded_neighbours_Å": {"H1": "Cl2 1.28"}, "bader_charges_e": {"H1": 0.29, "Cl2": -0.29}}, {"state": "H₂", "formula": "H₂", "bonded_neighbours_Å": {"H1": "H2 0.74"}, "bader_charges_e": {"H1": 0.0, "H2": 0.0}}]}, "run_times": ["r²SCAN+rVV10 relaxation in our DFT code, with the learned potential PET-OMat choosing the steps, 10 runs (75 to 82 atoms): 957 to 8,983 s each on 32 vCPUs (AMD EPYC, Intel Xeon).", "r²SCAN+rVV10 single point in our DFT code, with a search for lower electronic states, 10 runs (75 to 82 atoms): 487 to 2,042 s each on 32 vCPUs (AMD EPYC, Intel Xeon).", "rev-vdW-DF2 single point in our DFT code, with a search for lower electronic states, 4 runs (75 to 82 atoms): 186 to 350 s each on 32 vCPUs (AMD EPYC, Intel Xeon).", "RPBE single point in our DFT code, with a search for lower electronic states, 4 runs (75 to 82 atoms): 283 to 473 s each on 32 vCPUs (Intel Xeon).", "search for low forms with the learned potential PET-MAD and D3(BJ), 4 runs (75 to 82 atoms): 700 to 1,083 s each on 16 vCPUs (AMD EPYC, Intel Xeon).", "anneals by molecular dynamics, and relaxations with a learned potential, and not DFT, 3 runs (75 to 82 atoms): 76 to 97 s each on one shared H100.", "search for a molecule's low forms with the learned potential OrbMol-v2, 4 runs (2 to 7 atoms): 9 to 21 s each on 8 vCPUs (AMD EPYC).", "r²SCAN+rVV10 relaxation of a molecule in our DFT code, with the learned potential OrbMol-v2 choosing the steps, 5 runs (2 to 7 atoms): 10 to 612 s each on 16 vCPUs (AMD EPYC).", "r²SCAN+rVV10 single point of a molecule in our DFT code, with a search for lower electronic states, 4 runs (2 to 7 atoms): 36 to 236 s each on 8 vCPUs (AMD EPYC).", "rev-vdW-DF2 single point of a molecule in our DFT code, with a search for lower electronic states, 4 runs (2 to 7 atoms): 16 to 99 s each on 8 vCPUs (AMD EPYC).", "RPBE single point of a molecule in our DFT code, with a search for lower electronic states, 4 runs (2 to 7 atoms): 8 to 63 s each on 8 vCPUs (AMD EPYC).", "r²SCAN+rVV10 single point of a molecule in our DFT code, with a search for lower electronic states (7 atoms): 143 s on 16 vCPUs (AMD EPYC).", "r²SCAN+rVV10 single point of the bulk crystal in our DFT code, with a search for lower electronic states (2 atoms): 6 s on 16 vCPUs (AMD EPYC).", "rev-vdW-DF2 single point of the bulk crystal in our DFT code, with a search for lower electronic states (2 atoms): 6 s on 16 vCPUs (AMD EPYC).", "RPBE single point of the bulk crystal in our DFT code, with a search for lower electronic states (2 atoms): 4 s on 16 vCPUs (AMD EPYC)."]}